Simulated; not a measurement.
{"formula": "Y3Rh6Si5", "space_group": "Pmmn", "property": "electric field gradients and quadrupole couplings", "method": {"name": "r²SCAN", "program": "dft", "known_error": "In our tests on 74 crystals, 83 quadrupole couplings of various elements lay typically 10% from the measured ones, and within 25% four times in five, though small ones can be far off."}, "notes": ["The gradients are for atoms at rest. Vzz is the tensor's principal value of largest size. A site's number counts its element's sites in the structure's order."], "caution": "Some of these results are doubtful; see the notes after them.", "values": {"sites": {"Y1": {"Vzz_1e21_V_per_m2": -7.85, "asymmetry": 0.15}, "Y2": {"Vzz_1e21_V_per_m2": -3.67, "asymmetry": 0.95}, "Rh1": {"Vzz_1e21_V_per_m2": -12.7, "asymmetry": 0.4, "Vzz_axis": "along b"}, "Rh2": {"Vzz_1e21_V_per_m2": 0.73, "asymmetry": 0.15, "Vzz_axis": "along a"}, "Rh3": {"Vzz_1e21_V_per_m2": 2.28, "asymmetry": 0.26, "Vzz_axis": "at 27° to its shortest bond (to Si)"}, "Rh4": {"Vzz_1e21_V_per_m2": -4.89, "asymmetry": 0.6, "Vzz_axis": "at 51° to its shortest bond (to Si)"}, "Si1": {"Vzz_1e21_V_per_m2": 1.24, "asymmetry": 0.16}, "Si2": {"Vzz_1e21_V_per_m2": 4.22, "asymmetry": 0.19}, "Si3": {"Vzz_1e21_V_per_m2": -1.54, "asymmetry": 0.65}}}, "structure": {"origin_choice": 2, "cell": {"a": 3.971, "b": 12.292, "c": 9.625}, "sites": [["Y", "2a", 0.25, 0.25, 0.2441], ["Y", "4e", 0.25, 0.5918, 0.2461], ["Rh", "2b", 0.25, 0.75, 0.0111], ["Rh", "2b", 0.25, 0.75, 0.5207], ["Rh", "4e", 0.25, 0.0813, 0.4905], ["Rh", "4e", 0.25, 0.5481, 0.8993], ["Si", "2a", 0.25, 0.25, 0.6089], ["Si", "4e", 0.25, 0.1297, 0.9874], ["Si", "4e", 0.25, 0.5763, 0.6488]], "relaxed_in": "r²SCAN", "starting_structure": "a calculated one from the Alexandria database"}, "ground_state": {"method": "r²SCAN", "program": "dft", "energy_above_hull_meV_per_atom": 61, "magnetic_order": "none"}, "notes_on_the_results": {"notes": ["At Rh3, a coarser mesh of k-points changes the gradient by 5%.", "By Löwdin's projections, Rh1's d orbitals hold 8.40 electrons, and dxy + dx²−y² − (dxz + dyz)/2 − dz² is +0.09, with z along the axis of Vzz; Rh3's d orbitals hold 8.37 electrons, and dxy + dx²−y² − (dxz + dyz)/2 − dz² is −0.06, with z along the axis of Vzz; Rh4's d orbitals hold 8.39 electrons, and dxy + dx²−y² − (dxz + dyz)/2 − dz² is +0.09, with z along the axis of Vzz. These counts move charge from anions to cations, so they compare only between sites with like neighbours, and to about 0.03 electron. A positive imbalance makes Vzz more positive, but uneven p orbitals, which aren't counted, often outweigh it.", "At Y1, Y2, Si1, Si2 and Si3, a coarser mesh of k-points may change the gradient by up to a quarter, or by 0.04 × 10²¹ V/m² where it is small.", "Where the asymmetry is near 1, Vzz's sign and axis say little."]}, "run_times": {"this_property": ["r²SCAN single point with electric field gradients, 2 runs (28 atoms): 21 s (126 k-points) and 41 s (216 k-points) on 16 vCPUs (Intel Xeon).", "r²SCAN single point (28 atoms, 192 k-points): 55 s on 16 vCPUs (Intel Xeon).", "Together these used 31 vCPU-minutes."]}}